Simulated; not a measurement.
{"formula": "Y4CrGa12", "space_group": "Im-3m", "property": "electric field gradients and quadrupole couplings", "method": {"name": "r²SCAN", "program": "dft", "known_error": "In our tests on 74 crystals, none a known magnet or with a U, 83 quadrupole couplings lay typically 10% from the measured ones, but small ones can be far off, and in four salts with nearly degenerate d orbitals Fe's Mössbauer splittings were mostly 1.6 to 3 times too large."}, "notes": ["The gradients are for atoms at rest. Vzz is the tensor's principal value of largest size. A coupling is the size of eQVzz/h, for the isotope's tabulated quadrupole moment Q (Stone, IAEA, INDC(NDS)-0833, 2021). A site's number counts its element's sites in the structure's order.", "The gradients are those of the magnetic state, whose order, uneven filling of the orbitals or slight distortion can give a site a gradient or an asymmetry that the structure's symmetry forbids. Where it makes a site's atoms differ, the largest is given. An NQR line leaves out the hyperfine field of that order, which would split it.", "The remaining notes are on the crystal's structure and ground state.", "r²SCAN puts the magnetic metals Cr, Fe and Co too low in energy beside many of their compounds, so one that has been made can seem unstable, most of all where that element is among its competing phases.", "r²SCAN can give a metal moments that are too large, or that the real one lacks, and can choose the wrong order."], "caution": "Some of these results are doubtful; see the notes after them.", "values": {"sites": {"Y": {"Vzz_1e21_V_per_m2": 2.64, "asymmetry": 0.0}, "Cr": {"Vzz_1e21_V_per_m2": 0.0}, "Ga1": {"Vzz_1e21_V_per_m2": 5.71, "asymmetry": 0.0, "Vzz_axis": "along ⟨100⟩", "isotope": "69Ga", "quadrupole_coupling_size_MHz": 23.6, "highest_NQR_line_MHz": 11.8}, "Ga2": {"Vzz_1e21_V_per_m2": 0.17, "asymmetry": 0.0, "Vzz_axis": "along ⟨100⟩ (towards a neighbouring Cr)", "isotope": "69Ga", "quadrupole_coupling_size_MHz": 0.691, "highest_NQR_line_MHz": 0.345}}}, "structure": {"cell": {"a": 8.611}, "sites": [["Y", "8c", 0.25, 0.25, 0.25], ["Cr", "2a", 0, 0, 0], ["Ga", "12d", 0.25, 0, 0.5], ["Ga", "12e", 0.3003, 0, 0]], "relaxed_in": "r²SCAN", "starting_structure": "a calculated one from the Alexandria database"}, "ground_state": {"method": "r²SCAN", "program": "dft", "energy_above_hull_meV_per_atom": 34, "magnetic_order": "antiferromagnetic"}, "notes_on_the_results": {"notes": ["At Ga2, a coarser mesh of k-points changes the gradient by 9%.", "By Löwdin's projections, Ga1's p orbital along the axis of Vzz holds 0.59 electrons, and the two across it 0.74 each on average; Ga2's p orbital along the axis of Vzz holds 0.72 electrons, and the two across it 0.73 each on average. These counts move charge from anions to cations, so they compare only between sites with like neighbours, and to about 0.03 electron. In our tests an imbalance of under 0.2 electron followed the gradient poorly.", "At Y, a coarser mesh of k-points may change the gradient by up to a quarter, or by 0.04 × 10²¹ V/m² where it is small."]}, "run_times": {"this_property": ["r²SCAN single point with electric field gradients, 2 runs (34 atoms, spin-polarised): 75 s (256 k-points) and 78 s (5×5×5 k-mesh) on 16 vCPUs (Intel Xeon).", "r²SCAN single point (34 atoms, 128 k-points, spin-polarised): 80 s on 16 vCPUs (Intel Xeon).", "Together these used 62 vCPU-minutes."]}}